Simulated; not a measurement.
{"formula": "VPt", "space_group": "Pmma", "property": "magnetic ordering temperature, exchange couplings and magnons", "method": {"name": "r²SCAN linear response, with a classical Monte Carlo", "program": "The DFT code and UppASD 6.0.2"}, "notes": ["The spins are turned slightly, with all the electrons free to relax, and the energy is mapped on E = −Σ J e·e over pairs of unit vectors, so a positive J favours parallel spins.", "The response is on a k-mesh of 891 points, with 92 empty bands and a smearing of 0.1 eV.", "The model leaves out anisotropy, which can hold a collinear order against a small gain.", "The Curie–Weiss temperature is much rougher than an ordering temperature, and can have the wrong sign where couplings compete.", "A coupling's neighbours are the number of such pairs that an atom of its first site has, on average.", "The values leave out spin–orbit coupling.", "The remaining notes are on the crystal's structure and ground state.", "r²SCAN can give a metal moments that are too large, or that the real one lacks, and can choose the wrong order."], "caution": "Some of these results are doubtful; see the notes after them.", "values": {"neel_temperature_K": null, "mean_field_temperature_K": null, "curie_weiss_temperature_K": -699, "model_keeps_the_order": false, "magnon_bandwidth_meV": null, "mean_spins_with_what_they_induce_μB": {"V": 1.44}, "chief_couplings": [{"pair": "V–V", "distance_Å": 2.7, "neighbours": 2, "spins": "opposed", "J_meV": -52.7}, {"pair": "V–V", "distance_Å": 2.77, "neighbours": 2, "spins": "parallel", "J_meV": 32.1}, {"pair": "V–V", "distance_Å": 3.84, "neighbours": 2, "spins": "opposed", "J_meV": -9.3}, {"pair": "V–V", "distance_Å": 3.87, "neighbours": 4, "spins": "opposed", "J_meV": -9.9}, {"pair": "V–V", "distance_Å": 4.46, "neighbours": 2, "spins": "parallel", "J_meV": -19.9}, {"pair": "V–V", "distance_Å": 4.69, "neighbours": 4, "spins": "parallel", "J_meV": -8.8}]}, "structure": {"cell": {"a": 4.455, "b": 2.699, "c": 4.77}, "sites": [["V", "2e", 0.25, 0, 0.1724], ["Pt", "2f", 0.25, 0.5, 0.6766]], "relaxed_in": "r²SCAN", "starting_structure": "a calculated one from the Materials Project"}, "ground_state": {"method": "r²SCAN", "program": "dft", "energy_above_hull_meV_per_atom": 0, "magnetic_order": "antiferromagnetic"}, "notes_on_the_results": {"notes": ["In this calculation it is a metal.", "All of one atom's couplings add up to: V +191 meV. In such a sum each counts as positive where it favours this order. The model fades them out between 7 and 14 Å, and each sum is of the faded ones, though the chief couplings are given whole. In the model, parallel spins lie 186 meV per spin above this order, with the structure held.", "Cooled in UppASD, the model ends in a spiral or canted state, 2.8 meV per spin below this order. That gain is 2.9% of the cooled state's energy. In that state the V–V pairs at 2.77 Å that are parallel in this order have a mean cosine of +0.71, and the V–V pairs at 4.46 Å that are parallel in this order have a mean cosine of 0.00.", "In a classical Monte Carlo (UppASD) the cooled state orders at 385 K, against 762 K in mean field. Since that state isn't the collinear order that was calculated, neither of its temperatures is given as a value. Couplings from small turns may not hold so far from the calculated order, so they suggest only that turning some spins would lower it."]}, "run_times": {"this_property": ["r²SCAN single point (8 atoms, 120 k-points, spin-polarised, light settings): 12 s on 4 vCPUs (Intel Xeon).", "r²SCAN single point with exchange couplings (8 atoms, 891 k-points, spin-polarised): 50 min on 16 vCPUs (Intel Xeon).", "UppASD, classical Heisenberg Monte Carlo temperature scan with the model's ground state (4 spins and 796 couplings per cell, supercells of some thousands of spins): 43 s on 16 vCPUs (AMD EPYC).", "Together these used 13 vCPU-hours."]}}